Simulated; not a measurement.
{"formula": "Sc12Co6Zn", "space_group": "Im-3", "property": "orbital make-up of the electronic states", "method": {"name": "r²SCAN, with Löwdin's projections of the states", "program": "our DFT code", "known_error": "In our tests on 61 crystals, our DFT code and VASP agreed within 0.05 eV on a centre and 1 point on a share nine times in ten, but another choice of orbitals often changes a share by 10 to 60% of itself, and typically moves a centre by 0.1 eV, or by 0.3 for an early metal's d and 0.7 for a metal's p."}, "notes": ["Our DFT code projects the states on free atoms' orbitals, made orthogonal by Löwdin's method, and our own script averages over energy, so counts and shares are approximate.", "A shell's centre is the mean energy of the middle 80% of its filled states, over all its element's atoms, and its marks are the means around their 10% and 90% points. Its count includes its share of the bonds, so a formally empty shell has one too.", "In our tests against measurement (in arXiv:1505.05245 and arXiv:2007.11150), r²SCAN put the d states of Zn and Cd 1.6 to 3.2 eV too high.", "Energies are from the Fermi level, and states are counted down to −12 eV, or −17 for Sc 3d and Zn 3d. A shell may have gaps between its marks, so its centre is a mean and needn't be a level. Weight in a distant band can pull a mark far out, and the centre too.", "Densities of states are of both spins, and are converged to about 5%, except beside narrow peaks and in dips. Those at the Fermi level are averaged over about 0.1 eV, so beside a steep edge they take in its tail.", "The rest of the states lies in shells that aren't named, such as most elements' outer s, or in no orbital, as between the atoms. Most metals' empty p shells aren't projected on, so their neighbours' counts and shares take in part of that weight.", "The d shell of Sc is wide enough to take in part of the neighbours' states, so its weight in the filled states and at the Fermi level can be too high.", "The remaining notes are on the crystal's structure and ground state.", "r²SCAN puts the magnetic metals Cr, Fe and Co too low in energy beside many of their compounds, so one that has been made can seem unstable, most of all where that element is among its competing phases.", "r²SCAN can give a metal moments that are too large, or that the real one lacks, and can choose the wrong order."], "structure": {"cell": {"a": 8.937}, "sites": [["Sc", "24g", 0, 0.1935, 0.2942], ["Co", "12e", 0.1201, 0, 0.5], ["Zn", "2a", 0, 0, 0]], "relaxed_in": "r²SCAN", "starting_structure": "a calculated one from the Alexandria database"}, "values": {"filled_shells": {"Sc 3d": {"electrons_per_atom": 1.9, "centre_eV": -1.4, "lower_mark_eV": -3.1, "upper_mark_eV": -0.2}, "Co 3d": {"electrons_per_atom": 8.0, "centre_eV": -1.93, "lower_mark_eV": -3.1, "upper_mark_eV": -0.8}, "Zn 3d": {"electrons_per_atom": 9.9, "centre_eV": -6.69, "lower_mark_eV": -6.7, "upper_mark_eV": -6.7}}, "states_at_the_fermi_level_per_eV_per_atom": 0.91, "mean_states_per_eV_per_atom_in_ranges_from_the_fermi_level": {"−1.5 to 0 eV": 1.18, "−0.3 to 0 eV": 1.01, "0 to 0.3 eV": 0.69, "0 to 1.5 eV": 1.08}, "shares_at_the_fermi_level_percent": {"Sc 3d": 62, "Co 3d": 20, "the rest": 19}, "states_at_the_fermi_level_per_eV_per_atom_of_its_element": {"Sc 3d": 0.88, "Co 3d": 0.56, "Zn 3d": 0.006}}, "ground_state": {"method": "r²SCAN", "program": "our DFT code", "energy_above_hull_meV_per_atom": 77, "magnetic_order": "ferrimagnetic"}, "notes_on_the_results": {"notes": ["Within 1.5 eV of the Fermi level the density of states, per eV and atom and averaged over about 0.1 eV, is highest (2.05) at −1.45 eV. It stays above half of that from −2.63 to −1.07 eV, which reaches beyond those 1.5 eV. Within 1.5 eV of the Fermi level it is lowest (0.58) at +0.25 eV."]}, "run_times": {"this_property": ["Our DFT code, r²SCAN single point with density of states (19 atoms, 6×6×6 k-mesh, 11×11×11 k-mesh for the density of states, spin-polarised): 3.6 min on 16 vCPUs (Intel Xeon)."]}}